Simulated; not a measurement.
{"film": "amorphous In–Ga–Zn oxide (In:Ga:Zn = 1:2:1)", "defect": "one added H", "method": "Plane-wave PAW DFT in VASP 6.6.1, with the potentials In_d, Ga_d_GW, Zn, O and H, at 450 eV, in a periodic amorphous cell of about 72 metal atoms, made self-consistent at the one k-point (¼, ¼, ¼). Each run begins with a rough one in PBEsol, which in a charged cell gives a BRMIX warning, as it starts from neutral atoms. Every run is a single point at a structure that r²SCAN relaxed in our DFT code, in a cell that a learned potential had quenched. A defect's structure is a minimum from a search about one site. It needn't be the lowest there, nor its charge the stable one. The cell has one defect for about 100 O, and a uniform background cancels any charge. Its O are matched to the perfect film's by the least movement, which also names any vacant site, and a distance from the defect is from the nearest of that site and its H. r²SCAN and LAK are meta-GGAs, and HSE06 is a screened hybrid. A shift is a core electron's binding energy, as XPS sees it, less its element's mean in the perfect cell. An initial-state shift has no hole, and is that of the depth of r²SCAN's 1s level, for the metals too. A shift with the hole comes from the cost in total energy of taking an electron from one atom's O 1s, In 3d, Ga 2p or Zn 2p shell and out of the cell, while the valence electrons relax, without spin, and the atoms and the other core electrons are held. That cost less the 1s level's depth is set against its mean over eight O, or two atoms of that metal, drawn at random from the perfect cell, and the difference is added to the initial-state shift. A defect's cell is aligned with the perfect one on the levels of the half of the atoms that lie furthest from the defect. The atoms described are any hydroxyl's O, the nearest metal to any H on metal and, where electrons are trapped, the nearby metal or pair of metals whose spheres gain most s electrons in r²SCAN. Beside an H, those must also match the metals that hold the electrons in our DFT code. If that leaves no O or no metal, the most changed one is added, which is that within 4 Å whose 1s level the defect moves most, up or down. In, Ga and Zn count as bonded to O within 2.65, 2.35 and 2.5 Å, and to H within 2.45, 2.2 and 2.25, and H to O within 1.3.", "film's_making": "The film is modelled by 8 cubic, periodic and stoichiometric cells of 171 atoms, with no surface and no hydrogen of their own. A learned potential cooled each from a melt, at 10 K/ps from 1,900 to 700 K, at no pressure. r²SCAN relaxed the cells to zero pressure, though a cube keeps a shear stress of about 1 GPa, and aged them: it put a vacancy (neutral, and +2) or a proton at each O, or a hydride beside each metal atom, relaxed, undid that and relaxed again, and kept any form that was over 0.04 eV lower with no O–O or metal–metal bond. A wider search can still find lower ones. A sputtered or ALD film isn't made so, and its structure may differ.", "known_errors": "An initial-state shift can have the wrong sign beside a defect: in our first 450 or so defects, r²SCAN's hole added 0.4 to 1.0 eV at a hydroxyl, and took 0.3 to 1.0 eV from a metal with trapped electrons, 0.2 ± 0.1 from a hydride's metal and 0.1 ± 0.2 from an O beside a vacancy. Beside a charged defect that was alone, with no free carriers, the shifts would be roughly 0.2 eV higher for each positive charge and lower for each negative one, which can be 100% of them, and that isn't added. The few drawn atoms leave the zero of the shifts with a hole unsure by about 0.04 eV, or 8% of a shift of 0.5 eV. In five defects' cells, a cutoff of 600 eV or four k-points moved r²SCAN's shifts by at most 0.01 eV, or 2% of their mean size. Between gases, such shifts were within about 5% of those of PySCF with all electrons, though each metal had only two or three gases. No larger cell was tried, and no second code has repeated a film.", "lab_check": "Against hydroxyls' measured O 1s shifts in eight crystalline hydroxides and oxyhydroxides, r²SCAN's were 14% (0.16 eV) off on average, mostly too small, which passes our bar of 25%. LAK's and HSE06's were 12% off. In amorphous InGaZnO₄, ZnGa₂O₄ and ZnAl₂O₄, seven separations of O 1s from a metal's line, less the same in that metal's own oxide, were 92% (0.23 eV) off in r²SCAN, which misses that bar, though the sources themselves scatter by 0.1 to 0.3 eV. The shifts of metal–metal bonds in GaSe and InSe had the right sign and were 33% too small, but are too few for a test. No shift at a vacancy or a hydride was checked.", "series": "XPS shifts: added H atoms in amorphous In–Ga–Zn oxide (In:Ga:Zn = 1:2:1)", "cell": {"name": "cell 4, site 90", "atoms_with_no_defect": "In18 Ga36 Zn18 O99", "side_Å": 12.97, "film's_density_g/cm³": 5.66}, "charge": "+1", "hydrogen_is": "a hydroxyl", "atoms_within_4_Å_of_the_defect_or_described_below,_by_their_numbers_in_this_cell,_xyz_in_Å": "H 171: 0.00 0.00 0.00; O 90: -0.77 -0.43 0.40; Zn 67: -0.26 -0.70 2.34; Zn 61: -2.33 0.79 0.14; Zn 59: -0.93 -2.21 -0.68; O 88: 0.38 2.55 -0.05; O 133: -0.09 -1.39 -2.21; O 122: 1.55 -1.22 1.92; O 151: 2.81 0.98 0.60; Ga 52: 1.73 2.39 1.18; Ga 39: 0.76 2.46 -1.87; O 145: -2.92 0.35 -1.62; O 100: -0.79 1.96 -2.72; In 9: -1.56 -0.17 -3.09; O 166: 2.26 1.41 -2.30; O 157: -1.20 0.64 3.27; Ga 40: 3.15 -0.39 1.85; O 72: -2.58 2.56 0.80; Ga 31: 3.48 0.72 -1.10; Ga 23: 1.23 -3.05 1.77; O 119: -0.11 -3.70 0.51; O 136: 1.37 2.02 2.92; O 156: 3.17 -1.15 -1.78; O 73: -0.52 -2.58 2.80; O 93: -2.63 -2.81 -0.04; O 74: -3.58 -0.07 1.61; Zn 56: -1.03 3.75 0.86", "atoms": [{"line": "O 1s of atom 90", "is": "a hydroxyl's O", "neighbours_(and_how_many_O_each_metal_has)": "Zn at 1.99 Å (4 O), Zn at 2.03 Å (4 O), Zn at 2.09 Å (4 O); H at 0.967 Å", "from_the_defect_Å": 0.97, "in_the_perfect_film": "Zn at 1.93 Å (4 O), Zn at 1.94 Å (4 O), Zn at 2.01 Å (4 O), Ga at 2.02 Å (5 O)", "moved_from_there_Å": 0.82, "initial-state_shift_in_r²SCAN_eV": 0.92, "of_which_the_change_from_the_perfect_film_eV": 1.32, "shift_with_the_hole_eV": {"r²SCAN": 1.71, "LAK": 1.8, "HSE06": 1.7}}, {"line": "Zn 2p of atom 59", "is": "the most changed metal within 4 Å", "neighbours": "O at 1.92, 1.92, 2.08 and 2.09 Å; nearest metal In at 3.21 Å", "from_the_defect_Å": 2.5, "in_the_perfect_film": "O at 1.91, 1.92, 2.01 and 2.10 Å; nearest metal Ga at 2.94 Å", "moved_from_there_Å": 0.06, "initial-state_shift_in_r²SCAN_eV": 0.34, "of_which_the_change_from_the_perfect_film_eV": 0.36, "shift_with_the_hole_eV": {"r²SCAN": 0.32, "LAK": 0.37, "HSE06": 0.32}}], "other_atoms_within_4_Å": {"columns": "the atom (and its neighbours), its distance from the defect in Å, its initial-state shift in r²SCAN, and the change in that from the perfect film, in eV", "rows": ["Zn 67 (4 O) 2.46 0.04 0.28", "Zn 61 (4 O) 2.47 -0.23 -0.01", "O 88 (Ga2Zn) 2.58 0.34 -0.03", "O 133 (In2Zn) 2.61 0.01 0.06", "O 122 (Ga2Zn) 2.75 -0.06 -0.06", "O 151 (Ga3) 3.04 0.59 0.05", "Ga 52 (4 O) 3.18 -0.09 -0.06", "Ga 39 (4 O) 3.18 0.15 -0.02", "O 145 (InZn2) 3.36 -0.64 0.09", "O 100 (InGa2) 3.45 0.14 0.03", "In 9 (6 O) 3.46 -0.08 0.05", "O 166 (InGa2) 3.52 0.43 0.03", "O 157 (InGaZn) 3.54 0.22 0.09", "Ga 40 (4 O) 3.67 -0.09 -0.03", "O 72 (GaZn2) 3.72 -0.60 0.04", "Ga 31 (4 O, was 5 O) 3.72 0.51 0.04", "Ga 23 (5 O) 3.74 -0.28 0.01", "O 119 (InGa2Zn) 3.74 0.17 0.05", "O 136 (InGa2) 3.81 0.00 -0.08", "O 156 (In3Ga) 3.81 0.39 0.06", "O 73 (In2GaZn) 3.85 -0.14 0.14", "O 93 (InGaZn2) 3.85 -0.20 0.67", "O 74 (InGa2Zn) 3.92 0.23 0.62", "Zn 56 (4 O) 3.98 -0.26 0.03"]}, "initial-state_shifts_in_r²SCAN_of_the_cell's_98_O_other_than_a_hydroxyl's": {"mean_change_from_the_perfect_film_of_the_15_within_4_Å_eV": 0.12, "greatest_eV": {"here": 0.73, "at_the_same_sites_in_the_perfect_film": 0.71}, "number_over_+0.8_eV": {"here": 0, "at_the_same_sites_in_the_perfect_film": 0}}, "rough_addition_to_the_shifts_beside_the_defect_if_it_were_alone,_with_no_background_or_free_carriers,_as_a_point_charge_in_the_film's_calculated_static_permittivity_eV": 0.21, "mean_seconds_for_one_hole_on_16_vCPUs,_with_the_last_two_starting_from_r²SCAN's_orbitals": {"the start in PBEsol": 317, "r²SCAN": 640, "LAK": 627, "HSE06": 3412}, "run_times": ["r²SCAN ground state, with core levels and field gradients, in VASP, 2 runs (171 to 172 atoms): 852 to 1,137 s each on 16 vCPUs (AMD EPYC).", "single points with a core hole in r²SCAN, then LAK, then HSE06, in VASP, 2 runs (172 atoms): 4,756 to 5,238 s each on 16 vCPUs (AMD EPYC, Intel Xeon).", "LAK ground state, with core levels and field gradients, in VASP (172 atoms): 1,012 s on 16 vCPUs (AMD EPYC).", "HSE06 ground state, with core levels and field gradients, in VASP (172 atoms): 4,555 s on 16 vCPUs (AMD EPYC)."]}